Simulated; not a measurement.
{"formula": "K2ReH9", "space_group": "P-62m", "property": "Seebeck coefficient against doping and temperature", "of": {"carriers": "holes"}, "method": {"name": "Boltzmann equation at a constant relaxation time, on r²SCAN's bands with spin–orbit coupling", "program": "The DFT code and BoltzTraP2 26.3.1", "known_error": "In our only tests with gaps over 1 eV in r²SCAN, on three oxides and TiCoSb, whose gaps reach 2.2 eV, it fell short of all 14 measured coefficients, typically by a third. Our checks add no k-points between the lines that a note describes, so a value can occasionally be off by several times what they show, above all where many bands cross near an edge, as in a supercell."}, "notes": ["Each mass is that of one parabolic band with as many holes and the same conductivity or Seebeck coefficient.", "The values without an axis are for grains of all orientations side by side.", "While one sign of carrier conducts, the coefficient depends on how the relaxation time changes with energy, and not on its length. The second set of values has scattering in proportion to the density of states, which in doped crystals missed measurements by more, nearly always falling short, and sometimes had the wrong sign.", "Doping only moves the Fermi level in the static crystal's bands, which is crude at 10²¹ per cm³. Phonon drag and polarons are left out, and whether the crystal can be so doped or so heated isn't calculated.", "The remaining notes are on the crystal's structure and ground state.", "The gap in r²SCAN is typically 20 to 30% too narrow, by our tests.", "With spin–orbit coupling a gap in r²SCAN is usually too narrow, so it needn't be nearer the real one than the gap without."], "caution": "Some of these results are doubtful; see the notes after them.", "structure": {"cell": {"a": 9.508, "c": 5.516}, "sites": [["K", "3f", 0.408, 0, 0], ["K", "3g", 0.7372, 0, 0.5], ["Re", "1a", 0, 0, 0], ["Re", "2d", "1/3", "2/3", 0.5], ["H", "3f", 0.8241, 0, 0], ["H", "6i", 0.1271, 0, 0.2155], ["H", "6k", 0.1435, 0.51, 0.5], ["H", "12l", 0.2228, 0.6909, 0.2786]], "relaxed_in": "r²SCAN", "starting_structure": "a measured one from the Crystallography Open Database"}, "values": {"net_doping_per_cm3": [1e+18, 1e+19, 1e+20, 1e+21], "seebeck_coefficient_microvolt_per_K": {"300 K": [718, 520, 321, 124], "600 K": [774, 575, 377, 179], "900 K": [807, 609, 410, 212]}, "seebeck_coefficient_with_scattering_by_density_of_states_microvolt_per_K": {"300 K": [712, 514, 315, 107], "600 K": [757, 558, 360, 159], "900 K": [793, 595, 396, 198]}, "seebeck_coefficient_by_axis_microvolt_per_K": {"a": {"300 K": [688, 490, 291, 96], "600 K": [757, 559, 361, 168], "900 K": [812, 614, 416, 224]}, "c": {"300 K": [725, 526, 328, 129], "600 K": [777, 578, 380, 181], "900 K": [806, 608, 410, 210]}}, "conductivity_over_relaxation_time_1e18_per_ohm_m_s": {"300 K": [0.0029, 0.029, 0.29, 2.5], "600 K": [0.002, 0.02, 0.2, 1.8], "900 K": [0.0014, 0.014, 0.14, 1.3]}, "conductivity_over_relaxation_time_by_axis_1e18_per_ohm_m_s": {"a": {"300 K": [0.00076, 0.0076, 0.074, 0.53], "600 K": [0.00042, 0.0042, 0.041, 0.35], "900 K": [0.0003, 0.003, 0.029, 0.26]}, "c": {"300 K": [0.0073, 0.073, 0.72, 6.5], "600 K": [0.0051, 0.051, 0.51, 4.6], "900 K": [0.0037, 0.037, 0.37, 3.4]}}, "fermi_level_below_the_valence_band_top_eV": {"300 K": [-0.17, -0.11, -0.05, 0.03], "600 K": [-0.39, -0.27, -0.15, -0.01], "900 K": [-0.62, -0.44, -0.26, -0.07]}, "conductivity_mass_in_electron_masses": {"300 K": [9.6, 9.6, 9.7, 11], "600 K": [14, 14, 14, 16], "900 K": [20, 20, 20, 22]}, "seebeck_mass_in_electron_masses": {"300 K": [5.7, 5.7, 5.6, 4.7], "600 K": [4.4, 4.4, 4.3, 4.0], "900 K": [3.8, 3.8, 3.8, 3.6]}, "highest_power_factor_over_relaxation_time_1e10_W_per_m_K2_s": {"300 K": 4.5, "600 K": 5.7, "900 K": 5.9}, "doping_at_that_power_factor_per_cm3": {"300 K": 5e+20, "600 K": 9e+20, "900 K": 1e+21}, "seebeck_coefficient_at_that_power_factor_microvolt_per_K": {"300 K": 185, "600 K": 192, "900 K": 212}, "gap_of_these_bands_eV": 5.55}, "ground_state": {"method": "r²SCAN", "program": "dft", "energy_above_hull_meV_per_atom": 0, "magnetic_order": "none"}, "notes_on_the_results": {"notes": ["The holes are so heavy that they may hop rather than move in bands, which the calculation assumes.", "The bands have a gap of 5.55 eV, against a gap of 5.66 eV without spin–orbit coupling.", "Within 0.3 eV of their top, the valence bands have maxima at A (one valley), at H (2 valleys, in one spin–orbit branch, 0.07 eV lower), at H (one valley, in one spin–orbit branch, 0.08 eV lower), at L (one valley, 0.17 eV lower) and further off at other points. Valleys with a barrier of under 15 meV between them count as one. Where the coupling parts the spins, a valley that is named for a point may lie beside it. Where two bands cross, the interpolation can make the crossing look like a valley.", "The sums count the calculated bands' states within 1.2 eV of the band edges, with BoltzTraP2's limit on the Fermi function's argument (fd._FD_XMAX) set to 60. For the second set, our script finds the mean squared velocity at each energy in bins of 0.005 meV, on up to eight randomly shifted k-meshes.", "BoltzTraP2 interpolated the bands from 143 k-points that symmetry leaves distinct, and misses further points near the edges by about 1 meV. The crystal's lattice planes lie up to 8.2 Å apart, so each k-point near a band edge was put on a line of 16 across the zone, at right angles to those planes. As a check, the sums were repeated with lines of half as many, with other random shifts. That changes the given tables of Seebeck coefficients and conductivities by 2% or less, with a coefficient's size taken as at least 86 μV/K and at most 500.", "The highest power factor is sought among the dopings of 10¹⁷ to 10²¹ per cm³ that give the coefficient the carriers' own sign, and leave the Fermi level within 0.5 eV of the gap. At 900 K it is still rising at one of those limits."]}, "run_times": {"this_property": ["r²SCAN+SOC single point with band energies, 2 runs (36 atoms, 36 k-points): 24 s (bands at 16 k-points) and 55 s (bands at 66 k-points) on 16 vCPUs (AMD EPYC).", "r²SCAN+SOC single point with band energies (36 atoms, 36 k-points, bands at 107 k-points): 3.3 min on 16 vCPUs (Intel Xeon).", "BoltzTraP2, band interpolation and Boltzmann transport, 2 runs (36 atoms, 42 bands): 37 s (65 irreducible k-points) and 44 s (143 irreducible k-points) on 4 vCPUs (AMD EPYC).", "BoltzTraP2, band interpolation and search for valleys (36 atoms, 42 bands, 42 irreducible k-points): 2 s on 4 vCPUs (Intel Xeon).", "Together these used 79 vCPU-minutes."]}}